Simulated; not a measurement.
{"formula": "Y2Ni3AuSn4", "space_group": "P-4m2", "property": "electric field gradients and quadrupole couplings", "method": {"name": "r²SCAN", "program": "our DFT code", "known_error": "These runs use's own PAW data, which differ from the ground state's."}, "notes": ["The gradients are for atoms at rest. Vzz is the tensor's principal value of largest size. A coupling is the size of eQVzz/h, for the isotope's tabulated quadrupole moment Q (Stone, IAEA, INDC(NDS)-0833, 2021). A site's number counts its element's sites in the structure's order.", "Spin–orbit coupling is left out, which can move the gradients at and beside Au and Sn. In our tests it moved some heavy elements' by next to nothing, and Bi's in Bi₂Se₃ by over half."], "structure": {"cell": {"a": 4.384, "c": 10.398}, "sites": [["Y", "2g", 0, 0.5, 0.2486], ["Ni", "1a", 0, 0, 0], ["Ni", "2g", 0, 0.5, 0.622], ["Au", "1b", 0.5, 0.5, 0], ["Sn", "1c", 0.5, 0.5, 0.5], ["Sn", "1d", 0, 0, 0.5], ["Sn", "2g", 0, 0.5, 0.8562]], "relaxed_in": "r²SCAN", "starting_structure": "a guess, made by putting other elements into a known structure and scaling its cell"}, "values": {"sites": {"Y": {"Vzz_1e21_V_per_m2": 2.04, "asymmetry": 0.41}, "Ni1": {"Vzz_1e21_V_per_m2": 0.17, "asymmetry": 0.0, "isotope": "61Ni", "quadrupole_coupling_size_MHz": 0.666, "highest_NQR_line_MHz": 0.333}, "Ni2": {"Vzz_1e21_V_per_m2": -1.16, "asymmetry": 0.12, "isotope": "61Ni", "quadrupole_coupling_size_MHz": 4.54, "highest_NQR_line_MHz": 2.28}, "Au": {"Vzz_1e21_V_per_m2": -3.67, "asymmetry": 0.0, "Vzz_axis": "along c", "isotope": "197Au", "quadrupole_coupling_size_MHz": 48.6, "highest_NQR_line_MHz": 24.3}, "Sn1": {"Vzz_1e21_V_per_m2": -9.73, "asymmetry": 0.0}, "Sn2": {"Vzz_1e21_V_per_m2": -10.2, "asymmetry": 0.0}, "Sn3": {"Vzz_1e21_V_per_m2": 3.58, "asymmetry": 0.17}}}, "ground_state": {"method": "r²SCAN", "program": "our DFT code", "energy_above_hull_meV_per_atom": 94, "magnetic_order": "none"}, "notes_on_the_results": {"notes": ["By Löwdin's projections in our DFT code, Au's d orbitals hold 9.61 electrons, and dxy + dx²−y² − (dxz + dyz)/2 − dz² is +0.02, with z along the axis of Vzz. These counts move charge from anions to cations, so they compare only between sites with like neighbours, and to about 0.03 electron. A positive imbalance makes Vzz more positive, but uneven p orbitals, which aren't counted, often outweigh it.", "The gradient at Au is less sure than the known error says. Those of linear gold(I) were 11 to 38% too small, and those of square-planar gold(III) up to 1.9 mm/s off, most of all where the measured one is near zero.", "The gradient at Ni1 and Ni2 is less sure than the known error says. In our repeats of gradients over 0.3 × 10²¹ V/m² that passed our other checks, our DFT code's and VASP's sizes differed by over a quarter at 17 of 48 sites of Ni, against 4% of the sites of most other elements.", "At Y, Ni1, Ni2, Sn1, Sn2 and Sn3, a coarser mesh of k-points may change the gradient by up to a quarter, or by 0.04 × 10²¹ V/m² where it is small."]}, "run_times": {"this_property": ["Our DFT code, r²SCAN single point with electric field gradients (10 atoms, 1,960 k-points): 3.2 min on 4 vCPUs (Intel Xeon).", "Our DFT code, r²SCAN single point with electric field gradients on a coarser k-mesh as a check (10 atoms, 968 k-points): 1.9 min on 4 vCPUs (Intel Xeon).", "Our DFT code, r²SCAN single point (10 atoms, 432 k-points): 74 s on 4 vCPUs (Intel Xeon).", "Together these used 25 vCPU-minutes."]}}